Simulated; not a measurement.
{"formula": "Al5Sb3Te3", "space_group": "Pmm2", "property": "Raman spectrum", "method": {"name": "harmonic modes at Γ, from force constants by displacements in r²SCAN+rVV10, and Born charges and Raman tensors by perturbation theory in r²SCAN, with Placzek's formula for a powder's areas at 532 nm and 300 K, off resonance", "program": "The DFT code, with our own scripts for the modes, their symmetries and their areas", "known_error": "In our tests on 40 insulators, half of 110 measured Raman lines were met within 1.4%, and nine in ten within 7%; the line of largest area was the one that is measured strongest in 8 of 10 crystals (whose spectra we took from memory), and no efficiency was set against a measured one."}, "notes": ["Strongest means of largest area. Widths aren't calculated, and a narrow line may stand taller.", "Only a few kinds of bond are examined in naming a mode's motion, so it may also stretch others.", "Polar modes are given at their transverse frequencies, with only the Raman area that is scattered within about 15 cm⁻¹ of those. Their longitudinal and oblique waves scatter at other frequencies, and are left out of the lines, the total and the shares.", "Stability away from Γ wasn't calculated.", "The values leave out spin–orbit coupling.", "The remaining notes are on the crystal's structure and ground state.", "Without spin–orbit coupling, a narrow gap in r²SCAN+rVV10 of a compound of Sb, Te, Hg or Tl can be too wide as well as too narrow."], "caution": "Some of these results are doubtful; see the notes after them.", "values": {"lines_allowed_by_symmetry": 30, "strongest_line_cm-1": 80, "strongest_line_percent_of_area": 52, "strongest_line_efficiency_1e-9_per_cm_per_sr": 4500, "total_efficiency_1e-9_per_cm_per_sr": 8500, "lines": [{"frequency_cm-1": 37, "symmetry": "B1", "area_percent_of_strongest": null, "kinetic_energy_and_motion": "Te 84%"}, {"frequency_cm-1": 40, "symmetry": "A2", "area_percent_of_strongest": null, "kinetic_energy_and_motion": "Te 52%, Sb 32%, Al 17%"}, {"frequency_cm-1": 52, "symmetry": "B2", "area_percent_of_strongest": 33, "kinetic_energy_and_motion": "Te 66%, Sb 22%"}, {"frequency_cm-1": 59, "symmetry": "B1", "area_percent_of_strongest": "<1", "kinetic_energy_and_motion": "Te 44%, Sb 40%, Al 17%"}, {"frequency_cm-1": 69, "symmetry": "B1", "area_percent_of_strongest": "<1", "kinetic_energy_and_motion": "Sb 71%, Al 18%"}, {"frequency_cm-1": 71, "symmetry": "A1", "area_percent_of_strongest": 8, "kinetic_energy_and_motion": "Te 46%, Sb 41%"}, {"frequency_cm-1": 71, "symmetry": "B2", "area_percent_of_strongest": 3, "kinetic_energy_and_motion": "Sb 44%, Te 39%, Al 17%"}, {"frequency_cm-1": 71, "symmetry": "A2", "area_percent_of_strongest": 2, "kinetic_energy_and_motion": "Sb 51%, Te 32%, Al 17%"}, {"frequency_cm-1": 80, "symmetry": "A1", "area_percent_of_strongest": 100, "kinetic_energy_and_motion": "Te 82%"}, {"frequency_cm-1": 98, "symmetry": "B2", "area_percent_of_strongest": 5, "kinetic_energy_and_motion": "Sb 59%, Te 27%"}, {"frequency_cm-1": 104, "symmetry": "A1", "area_percent_of_strongest": 3, "kinetic_energy_and_motion": "Te 45%, Sb 41%"}, {"frequency_cm-1": 105, "symmetry": "B2", "area_percent_of_strongest": "<1", "kinetic_energy_and_motion": "Te 51%, Sb 42%"}, {"frequency_cm-1": 126, "symmetry": "A1", "area_percent_of_strongest": 11, "kinetic_energy_and_motion": "Sb 55%, Te 41%"}, {"frequency_cm-1": 144, "symmetry": "B2", "area_percent_of_strongest": "<1", "kinetic_energy_and_motion": "Sb 51%, Te 49%"}, {"frequency_cm-1": 153, "symmetry": "A1", "area_percent_of_strongest": 1, "kinetic_energy_and_motion": "Sb 78%, Te 22%"}, {"frequency_cm-1": 241, "symmetry": "B1", "area_percent_of_strongest": 2, "kinetic_energy_and_motion": "Al 82%, Te 18%; stretches Al–Te"}, {"frequency_cm-1": 244, "symmetry": "A2", "area_percent_of_strongest": "<1", "kinetic_energy_and_motion": "Al 83%, Te 17%; stretches Al–Te"}, {"frequency_cm-1": 293, "symmetry": "B2", "area_percent_of_strongest": "<1", "kinetic_energy_and_motion": "Al 83%; stretches Al–Te and Al–Sb"}, {"frequency_cm-1": 298, "symmetry": "A1", "area_percent_of_strongest": "<1", "kinetic_energy_and_motion": "Al 85%; stretches Al–Te and Al–Sb"}, {"frequency_cm-1": 302, "symmetry": "B1", "area_percent_of_strongest": "<1", "kinetic_energy_and_motion": "Al 83%, Sb 17%; stretches Al–Sb"}, {"frequency_cm-1": 303, "symmetry": "B2", "area_percent_of_strongest": "<1", "kinetic_energy_and_motion": "Al 90%; stretches Al–Sb"}, {"frequency_cm-1": 310, "symmetry": "A2", "area_percent_of_strongest": "<1", "kinetic_energy_and_motion": "Al 83%, Sb 17%; stretches Al–Sb"}, {"frequency_cm-1": 311, "symmetry": "B2", "area_percent_of_strongest": 1, "kinetic_energy_and_motion": "Al 86%; stretches Al–Sb"}, {"frequency_cm-1": 315, "symmetry": "A1", "area_percent_of_strongest": 3, "kinetic_energy_and_motion": "Al 82%, Sb 18%; stretches Al–Sb"}, {"frequency_cm-1": 318, "symmetry": "B1", "area_percent_of_strongest": 3, "kinetic_energy_and_motion": "Al 82%, Sb 17%; stretches Al–Sb"}, {"frequency_cm-1": 325, "symmetry": "B2", "area_percent_of_strongest": 2, "kinetic_energy_and_motion": "Al 87%; stretches Al–Sb"}, {"frequency_cm-1": 326, "symmetry": "A1", "area_percent_of_strongest": 1, "kinetic_energy_and_motion": "Al 94%; stretches Al–Sb"}, {"frequency_cm-1": 332, "symmetry": "A1", "area_percent_of_strongest": 2, "kinetic_energy_and_motion": "Al 93%; stretches Al–Sb and Al–Te"}, {"frequency_cm-1": 343, "symmetry": "B2", "area_percent_of_strongest": "<1", "kinetic_energy_and_motion": "Al 87%; stretches Al–Te"}, {"frequency_cm-1": 362, "symmetry": "A1", "area_percent_of_strongest": 7, "kinetic_energy_and_motion": "Al 93%; stretches Al–Te"}], "optical_modes_by_where_symmetry_allows_them": {"Raman": "4A2", "Raman and infrared": "10A1 + 6B1 + 10B2"}, "mean_electronic_permittivity": 8.49}, "structure": {"cell": {"a": 4.283, "b": 12.847, "c": 6.114}, "sites": [["Al", "1a", 0, 0, 0], ["Al", "2g", 0, 0.342, 0.0114], ["Al", "2h", 0.5, 0.1699, 0.5034], ["Sb", "1c", 0.5, 0, 0.2555], ["Sb", "2g", 0, 0.1724, 0.7588], ["Te", "1b", 0, 0.5, 0.757], ["Te", "2h", 0.5, 0.3457, 0.2786]], "relaxed_in": "r²SCAN+rVV10", "starting_structure": "a calculated one from the Alexandria database"}, "ground_state": {"method": "r²SCAN+rVV10", "program": "dft", "energy_above_hull_meV_per_atom": 7, "magnetic_order": "none"}, "notes_on_the_results": {"notes": ["Its lines under 50 cm⁻¹ aren't counted among the strongest, in the shares or in the efficiencies. They lie close to the laser's own line, and their areas go nearly as the inverse square of an unsure frequency. As calculated, and in percent of the strongest line above 50 cm⁻¹, those areas are 5 at 37 and 4 at 40 cm⁻¹.", "In the vibration at 80 cm⁻¹, with the largest move of an atom taken as 0.1 Å, the first-order changes of length include 0.00 to +0.02 Å for Al–Te (2.56 to 2.69 Å long, and changing most at 2.64) and +0.01 to +0.03 Å for Al–Sb (2.65 to 2.67 Å long).", "For the three strongest lines above 50 cm⁻¹, the sites with at least 15% of the kinetic energy are: Te2 (77%) in the A1 line at 80 cm⁻¹; Te2 (49%), Sb2 (18%) and Te1 (16%) in the B2 line at 52 cm⁻¹; Sb2 (50%), Te2 (25%) and Te1 (17%) in the A1 line at 126 cm⁻¹. An element's sites are numbered in the structure's order.", "With a least direct gap of only 1.20 eV in r²SCAN+rVV10, the Raman strengths are rough, and in our test a gap of 1.2 eV gave ZnO the wrong strongest line. They grow fast as a gap narrows, so any error in the gap shows in them, and a laser of 2.33 eV that is near the real gap, or above it, gives other strengths, by resonance."]}, "run_times": {"this_property": ["r²SCAN+rVV10 finite-difference Γ-point phonons with their ground state (11 atoms, 72 k-points): 8.5 min on 4 vCPUs (Intel Xeon Platinum 8488C).", "r²SCAN DFPT permittivity and Born charges with their ground state (11 atoms, 72 k-points, further k-points of its own for the field's response): 54 s on 16 vCPUs (AMD EPYC).", "r²SCAN DFPT Raman tensors and χ⁽²⁾ with their ground state (11 atoms, 48 k-points, 585-point k-mesh for the density and further k-points of its own for the field's response): 7.8 min on 16 vCPUs (AMD EPYC).", "Together these used 2.9 vCPU-hours."]}}